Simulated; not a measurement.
{"formula": "Cs3Lu2Cl9", "space_group": "R-3c", "property": "refractive index and optical absorption", "method": {"name": "r²SCAN+rVV10 by independent particles, moved to HSE06's gap, without excitons, local fields, phonons or spin–orbit coupling", "program": "dft", "known_error": "In our tests on 54 crystals with direct gaps over 1.2 eV, it missed the refractive index measured below the gap by 3% on average, while Abbe numbers were about a quarter too high, and absorption near the edge was often only half the measured."}, "notes": ["The onsets rest on HSE06's gap, which is too narrow in such halides, and leave out excitons, which lower a real edge and so take back part of that error. In our tests on five, that gap lay from 1.5 eV under the measured edge of absorption to 0.3 above it.", "The remaining notes are on the crystal's structure and ground state.", "The gap of a halide in r²SCAN+rVV10 is typically 25 to 35% too narrow, by our tests."], "values": {"refractive_index_at_long_wavelengths": 1.72, "electronic_permittivity": 2.96, "refractive_index_at_589_nm": 1.74, "refractive_index_at_589_nm_by_polarisation": {"across c": 1.75, "along c": 1.73}, "birefringence_at_long_wavelengths": 0.014, "birefringence_at_589_nm": 0.016, "abbe_number": 46, "onset_of_direct_absorption_at_1_per_μm_eV": 6.65, "onset_above_band_gap_eV": 0.14, "onset_of_direct_absorption_at_10_per_μm_eV": 6.74, "direct_absorption_at_589_nm_per_μm": 0, "efficiency_of_an_ideal_solar_cell_0.5_μm_thick_by_direct_absorption_percent": 0.0}, "structure": {"cell": {"a": 12.796, "c": 18.019}, "sites": [["Cs", "18e", 0.3387, 0, 0.25], ["Lu", "12c", 0, 0, 0.1491], ["Cl", "18e", 0.8456, 0, 0.25], ["Cl", "36f", 0.0052, 0.1758, 0.4142]], "relaxed_in": "r²SCAN+rVV10", "starting_structure": "a calculated one from the Open Quantum Materials Database"}, "ground_state": {"method": "r²SCAN+rVV10", "program": "dft", "energy_above_hull_meV_per_atom": 0, "magnetic_order": "none"}, "notes_on_the_results": {"notes": ["Every transition is moved up by 0.93 eV, which makes the least direct gap 6.51 eV, as in HSE06. That is also its band gap.", "The transition across r²SCAN+rVV10's least direct gap, at Γ, is forbidden or nearly so: its Kane energy 2|p|²/m is under 0.01 eV. The first transition at that point whose mean Kane energy is 1 eV or more lies 0.15 eV higher.", "The polarisations' onsets lie close together: their spread, from where one reaches 1 per μm to where all do, is 0.01 eV.", "Up to 14 eV, the mean ε₂, smoothed by 0.1 eV, has peaks of 3.7 at 7.4 eV, 4.2 at 9.8 eV and 2.7 at 13.0 eV."]}, "run_times": {"this_property": ["HSE06 single point with band energies (28 atoms, 9 k-points, bands at 4 k-points): 56 s on 16 vCPUs (AMD EPYC).", "r²SCAN+rVV10 single point with independent-particle optics (28 atoms, 3×3×3 k-mesh, 321 bands, k·p interpolation between the k-points): 54 s on 16 vCPUs (AMD EPYC).", "r²SCAN+rVV10 single point with independent-particle optics (28 atoms, 3×3×3 k-mesh, 1 k-point for the optics, 111 empty bands): 31 s on 16 vCPUs (AMD EPYC).", "Together these used 38 vCPU-minutes."]}}